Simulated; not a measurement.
{"formula": "Ba2CuZnFe2F14", "space_group": "C2/c", "property": "band gap", "method": {"name": "HSE06, without phonons or spin–orbit coupling", "program": "dft", "known_error": "In our tests on 44 magnetic insulators of 3d metals, HSE06 missed the measured gap, mostly an edge of absorption, by 0.7 eV on average, and was usually too wide."}, "notes": ["The least direct gap is taken within one spin.", "Excitations within a partly filled d shell can absorb light far below this gap.", "Coordinates of k are in the reciprocal axes of the conventional cell.", "The remaining notes are on the crystal's structure and ground state.", "r²SCAN+U can choose the wrong magnetic order, or give one to a crystal that really has none."], "caution": "The crystal's structure or ground state is in some doubt; see the notes after the results.", "structure": {"cell": {"a": 13.99, "b": 5.195, "c": 14.488, "beta": 91.27}, "sites": [["Ba", "8f", 0.1868, 0.4293, 0.12], ["Cu", "4a", 0, 0, 0], ["Zn", "4e", 0, 0.9434, 0.25], ["Fe", "8f", 0.1178, 0.4835, 0.3728], ["F", "8f", 0.0055, 0.3851, 0.6635], ["F", "8f", 0.0498, 0.0682, 0.121], ["F", "8f", 0.0758, 0.3076, 0.4842], ["F", "8f", 0.1099, 0.1899, 0.2896], ["F", "8f", 0.1364, 0.2148, 0.953], ["F", "8f", 0.1714, 0.3092, 0.7752], ["F", "8f", 0.2534, 0.0975, 0.5899]], "relaxed_in": "r²SCAN+U (U = 2.5 eV on Fe)", "starting_structure": "a calculated one from the Materials Project"}, "values": {"band_gap_eV": 4.57, "gap_type": "between opposite spins", "valence_top_at": "Γ", "conduction_bottom_at": "zone-boundary point k = (0.5, 0.5, 0)", "least_direct_gap_eV": 5.07, "least_direct_gap_at": "zone-boundary point k = (1, 0, 0)", "sizes_of_the_largest_moments_within_atomic_spheres_μB": {"Fe": 4.1, "Cu": 0.82, "F": 0.1}}, "ground_state": {"method": "r²SCAN+U", "program": "dft", "energy_above_hull_meV_per_atom": 19, "band_gap_eV": 1.68, "magnetic_order": "ferrimagnetic", "kind_of_order_is_decided_in_this_method": false}, "notes_on_the_results": {"notes": ["The valence top is in the majority spin, and the conduction bottom in the other.", "The remaining notes are on the crystal's structure and ground state.", "The magnetic order is undecided, since the lowest states are too close to rank with confidence."]}, "run_times": {"this_property": ["HSE06 single point with band energies (40 atoms, 15 k-points, bands at 5 k-points, spin-polarised): 67 s on 32 vCPUs (Intel Xeon)."]}}